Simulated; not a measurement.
{"formula": "Rb2ReI2Br4", "space_group": "I4/m", "property": "magnetic ordering temperature, exchange couplings and magnons", "method": {"name": "r²SCAN+rVV10 fit to collinear orders' energies, with a classical Monte Carlo", "program": "The DFT code and UppASD 6.0.2", "known_error": "On insulators in our tests, it came within a quarter of the measured ordering temperature for 8 of 17, and was mostly too high."}, "notes": ["The couplings are from the energies of collinear orders, with the relaxed crystal held. 10 runs were made, in cells of up to 36 atoms. The k-meshes have 12 to 27 points.", "The magnons are from linear spin-wave theory without anisotropy.", "The Curie–Weiss temperature is much rougher than an ordering temperature, and can have the wrong sign where couplings compete.", "A coupling's neighbours are the number of such pairs that an atom of its first site has, on average.", "With the same couplings, quantum spins S would have mean-field and Curie–Weiss temperatures (S + 1)/S times as large as these classical ones.", "The values leave out spin–orbit coupling.", "The remaining notes are on the crystal's structure and ground state.", "Without a U, the gap in r²SCAN+rVV10 of a compound with moments on an open d shell can be several times too narrow.", "With spin–orbit coupling a gap in r²SCAN+rVV10 is usually too narrow, so it needn't be nearer the real one than the gap without.", "The magnetic orders were compared without spin–orbit coupling, which is strong on Re, and can change which is lowest.", "r²SCAN+rVV10 can choose the wrong magnetic order, or give one to a crystal that really has none."], "values": {"neel_temperature_K": 34, "mean_field_temperature_K": 50, "curie_weiss_temperature_K": -89, "model_keeps_the_order": true, "magnon_bandwidth_meV": 12, "fastest_magnon_speed_km_per_s": 9.9, "slowest_magnon_speed_km_per_s": 4.5, "mean_spins_with_what_they_induce_μB": {"Re": 3.0}, "chief_couplings": [{"pair": "Re–Re", "distance_Å": 7.53, "neighbours": 4, "spins": "parallel", "J_meV": -1.25}, {"pair": "Re–Re", "distance_Å": 7.64, "neighbours": 8, "spins": "opposed", "J_meV": -2.24}]}, "structure": {"cell": {"a": 7.528, "c": 10.949}, "sites": [["Rb", "4d", 0, 0.5, 0.25], ["Re", "2a", 0, 0, 0], ["I", "4e", 0, 0, 0.2498], ["Br", "8h", 0.2093, 0.2612, 0]], "relaxed_in": "r²SCAN+rVV10", "starting_structure": "a calculated one, made by putting other elements into a structure from the Materials Project or the Crystallography Open Database and relaxing it with the learned potential PET-OMat"}, "ground_state": {"method": "r²SCAN+rVV10", "program": "dft", "energy_above_hull_meV_per_atom": 9, "magnetic_order": "antiferromagnetic"}, "notes_on_the_results": {"notes": ["They are fitted to E = −Σ J e·e over pairs of unit vectors, so a positive J favours parallel spins. There are 2 couplings, out to 7.6 Å, which take in those of longer bonds. The fit misses the energies by 0.09 meV per spin, where those energies span 18 meV per spin.", "All of one atom's couplings add up to: Re +12.9 meV. In such a sum each counts as positive where it favours this order. In the model, parallel spins lie 18 meV per spin above this order, with the structure held.", "In the model this order is stable against every small turn, so no spiral, canting or other order lies lower."]}, "run_times": {"this_property": ["r²SCAN+rVV10 single point, 10 runs (spin-polarised): from 5 s (18 atoms, 3×3×3 k-mesh) to 44 s (36 atoms, 12 k-points) on 16 vCPUs, summing to 3.5 min.", "UppASD, classical Heisenberg Monte Carlo temperature scan with the model's ground state and spin waves (2 spins and 12 couplings per cell, supercells of some thousands of spins): 17 s on 16 vCPUs (Intel Xeon).", "Together these used 60 vCPU-minutes."]}}